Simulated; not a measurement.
{"property": "XPS core-level shifts at a defect", "host": "bixbyite Y₂O₃", "formula": "Y2O3", "space_group": "Ia-3", "defect": "a vacancy of O", "symbol": "v_O(+2)", "charge": 2, "series": ["Core-level shifts of the host's atoms around native defects in bixbyite Y₂O₃"], "method": "Every value is calculated by DFT, and not measured, in the plane-wave PAW program VASP 6.6.1. The cell has 160 sites, on a lattice from r²SCAN in our DFT code, with one mean-value k-point, a cutoff of 410 eV and the PAW files O and Y_sv. The start is the lowest state of this charge in an earlier search of many sites, shapes and spins, in r²SCAN and HSE06. Its relaxation is in the meta-GGA r²SCAN, as a closed shell. That state's bonds, charges and core levels are used to choose at most three atoms, within 5.5 Å of the defect. On that structure, r²SCAN, the screened hybrid HSE06 and the GGA PBEsol give each one's binding energy as the difference of two total energies (ΔSCF), without and with a whole core hole. Its electron leaves the cell, the valence electrons relax, and the atoms and the other core electrons are held. The hole has no spin, and there is no spin–orbit coupling. Such an energy holds a constant of the PAW file, so only its shift is given, from a reference in the same supercell. Our own code aligns each cell with the perfect one by its far atoms' core levels, and takes out the potential of a charged defect's images, as Kumagai and Oba's point charges (Phys. Rev. B 89, 195205) in the crystal's calculated static permittivity. Bader charges are from critic2, with the smooth valence density summed in the whole density's basins, so they can differ from all-electron ones. The warm-ups start from neutral atoms' density, which in a charged cell draws a harmless warning from VASP's mixer (BRMIX).", "definitions": "A positive shift is to a higher binding energy. It's that between two peaks of one sample, with one Fermi level, in the limit of few defects. A defect that moves the Fermi level also moves all the peaks together, which isn't counted. A charged defect's own potential is counted, with no screening by free carriers or by a nearby defect of the other sign. The initial-state part is from the Kohn–Sham core level in the ground state, and the screening part is the rest, which is negative where the electrons screen the hole better than at the reference. The final state is the one that an SCF with a closed shell reached, and there are no satellites, widths or intensities. Few atoms lie beside a dilute defect, so a shift doesn't show that its peak could be seen. A small v is a vacancy.", "lab_check": "This method missed its lab check, whose mark was a mean miss of 25%. On 36 shifts of a host's atom with one or two known bonds changed, r²SCAN's mean miss was 0.63 eV, or 56% of the measured shifts' mean size (59% in HSE06 and 52% in PBEsol). Of the 34 that were measured at 0.3 eV or more, it gave 33 the right sign and 1 almost no shift, but it gave the smaller shift of Si–H in silicon the wrong sign. All are lines of O, C, Si, Ge or As, so no metal's line was checked, and none was measured at a lone defect in a bulk crystal. They are of the same bond at a surface, at an interface or in a film, where its strain, screening and charge differ. Our shift was too large in 13 of the 14 where our defect was charged (mostly O–H), and too small in 15 of the 22 where it was neutral. On 6 shifts between two forms of a guest, mostly in heavily doped or implanted samples, r²SCAN's mean miss was 2.55 eV (89%), with every sign right. Most of that miss is from two shifts in SiO₂ between forms of opposite charge, which it made about 2.5 times too large.", "known_error": "In our tests in r²SCAN, a cell about twice as large moved 35 shifts at 16 charged defects by a mean 0.02 eV (1.5% of their mean size) and at most 0.08, and 12 shifts at 6 neutral ones by a mean 0.04 eV (6%) and at most 0.15, at a deep defect in silicon. A cutoff of 600 eV with harder PAW files for the light elements moved 20 shifts by a mean 0.01 eV (0.7%). Like atoms' core levels in the perfect cells differ by up to 0.04 eV, and mostly by under 0.01, so a shift of under 0.1 eV means little. Searching 61 defects again, with three times the random moves, found a lower state at 7 of their 183 stable charges (4%).", "lines": [{"line": "Y 3d", "atom": "Y4", "which": "the Y whose bonds the defect changes most, or one of several such, which is on or near a site of its own, 2.6 Å from the nearest part of the defect", "neighbours_in_r²SCAN": "5 O at 2.13 to 2.27 Å", "Bader_charge_in_r²SCAN_e": 2.16, "against": "the line of Y on the same kind of site in the perfect crystal", "shift_eV": {"r²SCAN": 0.73, "HSE06": 0.79, "PBEsol": 0.7}, "shift_from_the_mean_line_of_all_its_sites_eV": {"r²SCAN": 0.71, "HSE06": 0.76, "PBEsol": 0.67}, "agreement_between_methods": "The three methods agree on the sign. They span 0.09 eV, or 12% of their mean size.", "parts_in_r²SCAN_eV": {"initial_state": 0.75, "screening": -0.02}, "alignment_and_images_included_in_r²SCAN_eV": 0.44, "reference_sites_in_r²SCAN": [{"share": 0.25, "neighbours": "6 O at 2.28 Å", "Bader_charge_e": 2.21, "shift_from_the_mean_eV": 0.08}, {"is_this_atom's": true, "share": 0.75, "neighbours": "6 O at 2.25 to 2.33 Å", "Bader_charge_e": 2.2, "shift_from_the_mean_eV": -0.03}]}, {"line": "O 1s", "atom": "O9", "which": "of the O at and around the defect, the one with the largest initial-state shift, which is on or near a site of its own, 2.9 Å from the nearest part of the defect", "neighbours_in_r²SCAN": "4 Y at 2.17 to 2.50 Å", "Bader_charge_in_r²SCAN_e": -1.47, "against": "the line of O in the perfect crystal", "shift_eV": {"r²SCAN": 0.74, "HSE06": 0.76, "PBEsol": 0.7}, "agreement_between_methods": "The three methods agree on the sign. They span 0.06 eV, or 8% of their mean size.", "parts_in_r²SCAN_eV": {"initial_state": 0.85, "screening": -0.11}, "alignment_and_images_included_in_r²SCAN_eV": 0.44, "reference_sites_in_r²SCAN": [{"neighbours": "4 Y at 2.25 to 2.33 Å", "Bader_charge_e": -1.47}]}], "structure_in_r²SCAN": {"shape": "A 4-fold site of O is empty.", "largest_force_eV_per_Å": 0.02, "triplet_above_the_closed_shell_at_this_structure_and_k_point_eV": 3.33, "nearest_and_most_shifted_atoms": {"columns": "atom, x, y and z (Å from the defect's middle), Bader charge (e), and initial-state shift (eV; O 1s and Y 3d) from its own site in the perfect crystal, or for one of the defect's own atoms from its reference", "rows": ["Y1 -1.139 -1.268 -1.770 +2.13 +0.72", "Y2 -1.119 1.666 1.520 +2.15 +0.75", "Y3 1.388 1.630 -1.347 +2.15 +0.62", "Y4 1.822 -0.910 1.552 +2.16 +0.75", "O5 0.454 0.101 -2.648 -1.48 +0.84", "O6 0.373 0.429 2.679 -1.48 +0.82", "O7 2.723 0.389 -0.059 -1.48 +0.85", "O8 0.446 2.776 0.323 -1.47 +0.74", "O9 -1.971 -2.192 0.012 -1.47 +0.85", "O10 -2.421 0.439 -2.431 -1.47 +0.56", "O11 0.475 -2.433 2.427 -1.47 +0.54", "O12 -2.410 2.512 -0.091 -1.46 +0.59", "O13 -2.516 0.164 2.417 -1.46 +0.58", "O14 0.324 -2.798 -2.452 -1.46 +0.51", "O15 2.792 -2.464 0.341 -1.46 +0.52", "O16 0.042 3.015 -2.562 -1.46 +0.54", "O17 -2.541 -2.446 -2.910 -1.44 +0.79", "O18 -2.116 3.037 2.781 -1.43 +0.82"]}, "primitive_cell_Å": ["5.3045 5.3045 5.3045", "5.3045 -5.3045 -5.3045", "-5.3045 5.3045 -5.3045"], "supercell_matrix": [[-1, 1, 0], [0, -1, 1], [1, 2, 1]], "nearest_image_Å": 15}, "run_times": ["r²SCAN relaxation in VASP, with core levels and a triplet's single point (159 atoms): 1,221 s on 16 vCPUs (Intel Xeon).", "r²SCAN relaxation of the perfect cell in VASP, with core levels and Bader charges (160 atoms): 566 s on 16 vCPUs (AMD EPYC).", "r²SCAN single point in VASP, and its Bader charges in critic2, 2 runs (159 to 160 atoms): 511 to 779 s each on 16 vCPUs (AMD EPYC).", "r²SCAN single points without a core hole and with each, in VASP, from a semilocal warm-up, 3 runs (159 to 160 atoms): 897 to 3,636 s each on 16 vCPUs (AMD EPYC).", "HSE06 single point without a core hole, in VASP, from a semilocal warm-up, 2 runs (159 to 160 atoms): 3,070 to 3,844 s each on 16 vCPUs (AMD EPYC).", "HSE06 single point with a core hole, in VASP, from a semilocal warm-up, 5 runs (159 to 160 atoms): 3,004 to 4,113 s each on 16 vCPUs (AMD EPYC, Intel Xeon).", "PBEsol single points without a core hole and with each, in VASP, from a semilocal warm-up, 3 runs (159 to 160 atoms): 494 to 1,676 s each on 16 vCPUs (AMD EPYC, Intel Xeon).", "PBEsol single point without a core hole, in VASP, from a semilocal warm-up (160 atoms): 256 s on 16 vCPUs (AMD EPYC)."]}